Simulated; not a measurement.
{"formula": "SrBiO3", "space_group": "R3", "property": "band gap under pressure", "method": {"name": "r²SCAN, from cells of slightly less and more volume with the shape and atoms relaxed, at 0 K", "program": "dft", "known_error": "In our tests of r²SCAN on nine mostly stiff crystals without moments, the gap's dE/d ln V was on average 1.0 eV from the measured one and its dE/dP 7 meV per GPa, though a soft crystal's error per GPa can be many times that."}, "notes": ["The slopes leave out spin–orbit coupling, which can change them.", "The remaining notes are on the crystal's structure and ground state.", "The gap in r²SCAN is typically 20 to 30% too narrow, by our tests."], "values": {"gap_slope_with_pressure_meV_per_GPa": 35.8, "gap_slope_with_log_volume_eV": -3.24, "least_direct_gap_slope_with_log_volume_eV": -3.07, "hydrostatic_bulk_modulus_GPa": 90.5}, "structure": {"cell": {"a": 6.001, "c": 15.801}, "sites": [["Sr", "3a", 0, 0, 0], ["Sr", "3a", 0, 0, 0.2686], ["Bi", "3a", 0, 0, 0.4842], ["Bi", "3a", 0, 0, 0.7834], ["O", "9b", 0.0628, 0.388, 0.066], ["O", "9b", 0.068, 0.7305, 0.55]], "relaxed_in": "r²SCAN", "starting_structure": "a calculated one from the Alexandria database"}, "ground_state": {"method": "r²SCAN", "program": "dft", "energy_above_hull_meV_per_atom": 39, "band_gap_eV": 2.12, "band_gap_with_spin_orbit_eV": 2.11, "magnetic_order": "none"}, "notes_on_the_results": {"notes": ["With 2% less and more volume (steps of 0.02 in ln V), and the shape and atoms relaxed, the pressure changes by +1.89 and −1.73 GPa, which is a bulk modulus of 90.5 GPa. Each 1% of volume changes a by 0.20% and c by 0.59%.", "The r²SCAN gap changes by +66 meV when squeezed and by −64 meV when stretched, so dE/d ln V is −3.24 eV and dE/dP is 35.8 meV per GPa.", "The least direct gap changes by +62 meV when squeezed and by −61 meV when stretched, so its dE/d ln V is −3.07 eV and its dE/dP is 33.9 meV per GPa.", "The remaining notes are on the crystal's structure and ground state.", "The crystal lies 39 meV per atom above another structure of this formula, a measured one (COD 1008815) in space group P2_1/c."]}, "run_times": {"this_property": ["r²SCAN relaxation in a fixed cell, 5 runs (10 atoms, 6×6×6 k-mesh): from 10 s (3 steps) to 23 s (6 steps) on 16 vCPUs (AMD EPYC), summing to 76 s.", "r²SCAN single point with band energies, 3 runs (10 atoms, 4×4×4 k-mesh, bands at 45 k-points): 13 to 20 s each on 4 vCPUs (AMD EPYC), summing to 46 s.", "Together these used 23 vCPU-minutes."]}}